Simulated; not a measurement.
{"formula": "CuMnP2S6", "space_group": "C2", "property": "orbital make-up of the electronic states", "method": {"name": "r²SCAN+rVV10, with Löwdin's projections of the states", "program": "our DFT code", "known_error": "In our tests on 61 crystals, our DFT code and VASP agreed within 0.05 eV on a centre and 1 point on a share nine times in ten, but another choice of orbitals often changes a share by 10 to 60% of itself, and typically moves a centre by 0.1 eV, or by 0.3 for an early metal's d and 0.7 for a metal's p."}, "notes": ["Our DFT code projects the states on free atoms' orbitals, made orthogonal by Löwdin's method, and our own script averages over energy, so counts and shares are approximate.", "A shell's centre is the mean energy of the middle 80% of its filled states, over all its element's atoms, and its marks are the means around their 10% and 90% points. Its count includes its share of the bonds, so a formally empty shell has one too.", "Energies are from the valence-band top, and states are counted down to −12 eV, or −17 for P 3p and S 3p. A shell may have gaps between its marks, so its centre is a mean and needn't be a level. Weight in a distant band can pull a mark far out, and the centre too.", "The shares of the highest filled and the lowest empty state are means over any states that are degenerate with them. Those within 0.3 eV can differ, since a flatter band nearby can outweigh that state.", "The rest of the states lies in shells that aren't named, such as most elements' outer s, or in no orbital, as between the atoms. Most metals' empty p shells aren't projected on, so their neighbours' counts and shares take in part of that weight.", "The remaining notes are on the crystal's structure and ground state.", "r²SCAN+rVV10 can choose the wrong magnetic order, or give one to a crystal that really has none."], "caution": "The crystal's structure or ground state is in some doubt; see the notes after the results.", "structure": {"cell": {"a": 6.034, "b": 10.13, "c": 6.846, "beta": 109.54}, "sites": [["Cu", "2a", 0, 0, 0], ["Mn", "2a", 0, 0.6558, 0], ["P", "4c", 0.0536, 0.3279, 0.1695], ["S", "4c", 0.245, 0.4925, 0.2601], ["S", "4c", 0.2449, 0.8306, 0.2328], ["S", "4c", 0.2386, 0.1573, 0.2466]], "relaxed_in": "r²SCAN+rVV10", "starting_structure": "a calculated one, made by putting other elements into a structure from the Materials Project or the Crystallography Open Database and relaxing it with the learned potential PET-OMat"}, "values": {"filled_shells": {"Cu 3d": {"electrons_per_atom": 9.6, "centre_eV": -2.35, "lower_mark_eV": -3.7, "upper_mark_eV": -0.9}, "Mn 3d": {"electrons_per_atom": 5.3, "centre_eV": -3.0, "lower_mark_eV": -4.4, "upper_mark_eV": -1.0}, "P 3p": {"electrons_per_atom": 2.9, "centre_eV": null, "lower_mark_eV": null, "upper_mark_eV": -2.8}, "S 3p": {"electrons_per_atom": 4.6, "centre_eV": -3.36, "lower_mark_eV": -6.8, "upper_mark_eV": -1.0}}, "shares_within_0.3_eV_of_the_valence_band_top_percent": {"S 3p": 60, "Cu 3d": 17, "Mn 3d": 17, "P 3p": 2, "the rest": 4}, "shares_within_0.3_eV_of_the_conduction_band_bottom_percent": {"S 3p": 58, "Cu 3d": 28, "Mn 3d": 9, "P 3p": 1, "the rest": 4}, "shares_of_the_highest_filled_state_percent": {"S 3p": 65, "Mn 3d": 16, "Cu 3d": 14, "P 3p": 2, "the rest": 3}, "shares_of_the_lowest_empty_state_percent": {"S 3p": 54, "Cu 3d": 33, "Mn 3d": 7, "P 3p": 2, "the rest": 5}}, "ground_state": {"method": "r²SCAN+rVV10", "program": "our DFT code", "energy_above_hull_meV_per_atom": 25, "magnetic_order": "antiferromagnetic"}, "notes_on_the_results": {"notes": ["Part of P 3p lies far down, among the s bands, which pull its lower mark down to −13.9 eV, and can pull its centre too, which comes out at −7.86 eV, so neither is given as a value.", "The remaining notes are on the crystal's structure and ground state.", "Calculated moments can open a gap as narrow as this crystal's in one that is really a metal, as r²SCAN's do in TaSe₂, though a real gap may also be wider."]}, "run_times": {"this_property": ["Our DFT code, r²SCAN+rVV10 single point with density of states (20 atoms, 75 k-points, 540-point k-mesh for the density of states, spin-polarised): 4.5 min on 16 vCPUs (AMD EPYC)."]}}